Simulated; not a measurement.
{"formula": "MgTi11O20", "space_group": "Cm", "property": "refractive index and optical absorption", "method": {"name": "r²SCAN+U by independent particles, moved to HSE06's gap, without excitons, local fields, phonons or spin–orbit coupling", "program": "dft", "known_error": "We have no test on magnets, and in our tests on 54 other crystals with direct gaps over 1.2 eV, it missed the refractive index measured below the gap by 3% on average."}, "notes": ["In a magnet one shift for all transitions is crude, and those within an ion's own shell, which colour many such crystals, are missing.", "But for a few atoms, the crystal's cell is nearly 2 copies of a smaller one. The smaller cell's bands and phonon branches are folded into this one's zone, so a gap may be direct, or a state or mode lie at Γ, only by that folding.", "HSE06 can hold up moments and open a false gap in a compound that is really a metal, as many with one d electron or a mixed valence are.", "The onsets share the error of HSE06's gap. In our tests on seven magnetic oxides of Ti or V, HSE06's gap was 0.9 to 2.2 eV wider than the measured one.", "The remaining notes are on the crystal's structure and ground state.", "r²SCAN+U can choose the wrong magnetic order, or give one to a crystal that really has none.", "A U can give moments to a compound with one d electron that really has none, as it does the metal SrVO₃, and VO₂, whose ions really pair."], "values": {"refractive_index_at_long_wavelengths": 2.34, "electronic_permittivity": 5.49, "refractive_index_at_589_nm": 2.23, "refractive_index_at_589_nm_by_polarisation": {"at 3° from a": 1.57, "along b": 2.39, "nearly perpendicular to the ab plane": 2.6}, "birefringence_at_long_wavelengths": 0.165, "birefringence_at_589_nm": 1.023, "abbe_number": null, "onset_of_direct_absorption_at_1_per_μm_eV": 1.54, "onset_above_band_gap_eV": 0.08, "onset_of_direct_absorption_at_10_per_μm_eV": 1.65, "direct_absorption_at_589_nm_per_μm": 17, "efficiency_of_an_ideal_solar_cell_0.5_μm_thick_by_direct_absorption_percent": 29.0}, "structure": {"cell": {"a": 7.582, "b": 19.996, "c": 5.304, "beta": 110.71}, "sites": [["Mg", "2a", -0.0064, 0, -0.0109], ["Ti", "2a", 0.4933, 0, 0.0038], ["Ti", "4b", 0.3029, 0.2499, 0.2266], ["Ti", "4b", 0.3251, 0.0942, 0.3398], ["Ti", "4b", 0.3325, 0.4069, 0.3457], ["Ti", "4b", 0.4681, 0.1563, 0.8864], ["Ti", "4b", 0.4669, 0.3443, 0.8829], ["O", "2a", 0.2902, 0, 0.1319], ["O", "2a", 0.7708, 0, 0.1489], ["O", "4b", 0.0137, 0.2503, 0.069], ["O", "4b", 0.0571, 0.4096, 0.2387], ["O", "4b", 0.0503, 0.0899, 0.2307], ["O", "4b", 0.2385, 0.3399, 0.9951], ["O", "4b", 0.251, 0.1605, 0.9911], ["O", "4b", 0.3733, 0.3185, 0.5096], ["O", "4b", 0.3808, 0.1845, 0.5324], ["O", "4b", 0.4189, 0.4328, 0.6901], ["O", "4b", 0.4301, 0.0656, 0.7288]], "relaxed_in": "r²SCAN+U (U = 1.4 eV on Ti)", "starting_structure": "a calculated one from the Materials Project"}, "ground_state": {"method": "r²SCAN+U", "program": "dft", "energy_above_hull_meV_per_atom": 0, "magnetic_order": "antiferromagnetic"}, "notes_on_the_results": {"notes": ["Every transition is moved up by 0.74 eV, which makes the least direct gap 1.54 eV, as in HSE06. The band gap in HSE06 is 1.46 eV, and without phonons nothing is absorbed between the two.", "The transition across r²SCAN+U's least direct gap is weak: its Kane energy 2|p|²/m is 0.02 eV, as a mean over polarisations. No transition at that point up to 3.0 eV higher has a mean Kane energy of 1 eV.", "The polarisations' onsets lie close together: their spread, from where one reaches 1 per μm to where all do, is 0.06 eV.", "Up to 9 eV, the mean ε₂, smoothed, has peaks of 4.8 at 1.8 eV, 0.50 at 3.9 eV and 5.6 at 6.2 eV.", "Light of 589 nm lies above the direct gap, so the index there is the real part of a complex one, which we haven't tested and which can change fast with the wavelength. The mean index doesn't rise from 656 nm to 486, where it is 2.24 and 1.89, so it has no Abbe number.", "Sunlight (AM1.5G) offers 30.4 mA/cm² above the band gap of 1.46 eV, of which a film 500 nm thick on a mirror, with no reflection at its front, absorbs 27.1 by direct transitions. With only the radiative loss of a perfect absorber with that gap, a film's efficiency would be 29.0%.", "The remaining notes are on the crystal's structure and ground state.", "An estimate puts this formula's other structure higher. It rests on a stored DFT result in the DFT code's r²SCAN+U+rVV10, shifted by a fit to the scale of the DFT code's r²SCAN+U. Only the shift depends on a structure that a learned potential relaxed."]}, "run_times": {"this_property": ["HSE06 single point with band energies (64 atoms, 10 k-points, bands at 2 k-points, spin-polarised): 2.8 min on 32 vCPUs (AMD EPYC).", "r²SCAN+U single point with independent-particle optics (64 atoms, 48 k-points, 281 empty bands, spin-polarised): 2.5 h on 32 vCPUs (AMD EPYC).", "r²SCAN+U single point with independent-particle optics (64 atoms, 48 k-points, 1 k-point for the optics, 189 empty bands, spin-polarised): 6.5 min on 16 vCPUs (AMD EPYC).", "Together these used 82 vCPU-hours."]}}